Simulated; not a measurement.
{"material": "monolayer PdS₂ on Zn(0001)", "family": "contacts to monolayer semiconductors", "design": {"channel": "PdS2", "contact": "Zn", "face": null}, "system": "monolayer PdS₂ on Zn(0001)", "channel": "PdS₂", "contact": "Zn", "contact_structure": "hcp", "contact_face": "(0001)", "method": "One unstrained sheet on a slab of the contact, relaxed in r²SCAN+rVV10 by our DFT code, with 0.1 eV of Gaussian smearing, from a structure that the learned potential PET-MAD had chosen and relaxed. The free sheet's HSE06 band edges, with spin–orbit shifts from r²SCAN in VASP, are placed by the electrostatic potential at the sheet's innermost atoms. The values are the cells' weighted mean.", "check_against_measurements": {"summary": "Against published spectra of 18 monolayers on clean conductors (such as those of Bruix et al.), hole barriers were 0.20 eV off (root mean square, and 0.64 at worst), and the change from one channel to another 0.13 eV off, while three monolayer transistors' electron barriers (Xing et al. and Liu et al.) were 0.16 to 0.63 eV under the calculated ones. The change from one contact to another is much less sure: in those spectra it was 0.23 eV off, no better than predicting no change (0.20), and in devices, mostly of thicker flakes that were calculated as one sheet, it was 0.34 eV off against 0.42, a gain that rests on one laboratory's series, with only 5 of 14 large calculated changes measured at half their size or more. One more measured contact gave no result, as its relaxation didn't settle. A later comparison, with one spectrum each of MoSSe, WSSe, PtTe₂, phosphorene, arsenene and PbI₂ (such as that of Sakano et al.), was worse: their hole barriers were 0.38 eV off (0.73 for phosphorene), and a change of channel 0.41 eV, against 0.73 for predicting none. Beyond those, only the dichalcogenides of Mo and W, PtSe₂, InSe and GaSe were compared. The other properties, the metallic compounds and most of the other contacts weren't.", "properties": {"electron barrier": {"bar": "missed, with an error of 0.23 eV in a change of contact in spectra, against 0.20 for predicting no change, though it met the bar in devices and, over all the spectra, for a change of channel", "least_change_taken_as_resolved": "0.45 eV"}, "hole barrier": {"bar": "missed, with an error of 0.23 eV in a change of contact in spectra, against 0.20 for predicting no change, though it met the bar in devices and, over all the spectra, for a change of channel", "least_change_taken_as_resolved": "0.45 eV"}}, "failed": {"a barrier's change between two contacts, against spectra": "an error in a change of 0.23 eV, against a bar of 0.40 and 0.20 for predicting no change, though it beat that against devices"}}, "limits": "This is an ideal, clean and static contact to an undoped sheet, unlike a metal that is evaporated straight onto one. The free sheet's edges are moved rigidly, which leaves out the contact's screening of the gap and the mixing of their states. Barriers read from transistors can be far lower. Only pure Fe, Co and Ni have spin, and no charge density wave is looked for, though a contact's free top layer can relax into one. The sheet can shift one thin slab's work function by up to about 0.3 eV.", "definitions": "The electron barrier is the sheet's conduction edge less the Fermi level, and the hole barrier the Fermi level less its valence edge. The spacing is between the two facing planes of atoms. The work of separation parts the two without letting either relax.", "free_sheet": {"structure": "pentagonal", "lattice_A": [5.407, 5.526], "ionisation_energy_eV": 6.224, "electron_affinity_eV": 3.987}, "values": {"electron_barrier_eV": 0.505, "hole_barrier_eV": 1.732, "work_function_of_slab_underside_eV": 4.3, "vacuum_level_change_on_adding_sheet_eV": 0.186, "rigid_work_of_separation_J_per_m2": 0.479, "spacing_between_outer_planes_A": 2.82}, "cells": [{"contact_thickness": "4 planes", "contact_strains": [0.0283, -0.0162], "area_A2": 89.64, "weight": 0.5, "values": {"electron_barrier_eV": 0.513, "hole_barrier_eV": 1.724, "work_function_of_slab_underside_eV": 4.325, "vacuum_level_change_on_adding_sheet_eV": 0.172, "rigid_work_of_separation_J_per_m2": 0.466, "spacing_between_outer_planes_A": 2.838}, "largest_force_eV_per_A": 0.031, "structure_from_learned_potential": {"cell_A": [[5.407, 5.526, 0.0], [-10.814, 5.526, 0.0], [0.0, 0.0, 25.559]], "symbols": ["S", "S", "Pd", "Pd", "S", "S", "S", "S", "Pd", "Pd", "S", "S", "S", "S", "Pd", "Pd", "S", "S", "Zn", "Zn", "Zn", "Zn", "Zn", "Zn", "Zn", "Zn", "Zn", "Zn", "Zn", "Zn", "Zn", "Zn", "Zn", "Zn", "Zn", "Zn", "Zn", "Zn", "Zn", "Zn", "Zn", "Zn", "Zn", "Zn", "Zn", "Zn", "Zn", "Zn", "Zn", "Zn", "Zn", "Zn", "Zn", "Zn", "Zn", "Zn", "Zn", "Zn", "Zn", "Zn", "Zn", "Zn", "Zn", "Zn", "Zn", "Zn", "Zn", "Zn", "Zn", "Zn", "Zn", "Zn", "Zn", "Zn", "Zn", "Zn", "Zn", "Zn"], "positions_A": [[-4.942, 5.695, 18.403], [-3.37, 8.437, 18.433], [-2.828, 6.304, 17.683], [-0.122, 9.087, 17.766], [-2.286, 9.73, 17.203], [-0.658, 6.939, 17.107], [0.417, 0.184, 18.559], [1.986, 2.966, 18.487], [2.559, 0.804, 17.903], [5.289, 3.558, 17.877], [3.159, 4.165, 17.229], [4.682, 1.427, 17.231], [0.417, 5.703, 18.403], [2.024, 8.478, 18.43], [2.58, 6.318, 17.8], [5.269, 9.07, 17.751], [3.113, 9.652, 17.08], [4.748, 6.887, 17.201], [-0.019, -0.029, 14.294], [1.828, 1.796, 14.187], [-0.727, 2.552, 14.161], [-3.239, 3.306, 14.569], [-5.754, 4.034, 14.208], [-8.3, 4.737, 14.611], [3.548, 3.689, 14.619], [1.056, 4.413, 14.188], [-1.455, 5.157, 14.094], [-3.982, 5.89, 14.199], [-6.473, 6.608, 14.623], [2.833, 6.267, 14.242], [0.315, 6.983, 14.673], [-2.192, 7.74, 14.12], [-4.734, 8.474, 14.166], [-1.081, 1.105, 11.808], [0.721, 2.947, 11.808], [-1.802, 3.684, 11.808], [-4.326, 4.421, 11.808], [-6.849, 5.158, 11.808], [-9.372, 5.894, 11.808], [2.523, 4.789, 11.808], [0.0, 5.526, 11.808], [-2.523, 6.263, 11.808], [-5.046, 7.0, 11.808], [-7.57, 7.736, 11.808], [-3.605, 1.842, 11.808], [-0.721, 8.105, 11.808], [-3.244, 8.842, 11.808], [-5.768, 9.578, 11.808], [0.0, 0.0, 9.421], [1.802, 1.842, 9.421], [-0.721, 2.579, 9.421], [-3.244, 3.316, 9.421], [-5.768, 4.052, 9.421], [-8.291, 4.789, 9.421], [3.605, 3.684, 9.421], [1.081, 4.421, 9.421], [-1.442, 5.158, 9.421], [-3.965, 5.894, 9.421], [-6.488, 6.631, 9.421], [2.884, 6.263, 9.421], [0.36, 7.0, 9.421], [-2.163, 7.736, 9.421], [-4.686, 8.473, 9.421], [-1.081, 1.105, 7.0], [0.721, 2.947, 7.0], [-1.802, 3.684, 7.0], [-4.326, 4.421, 7.0], [-6.849, 5.158, 7.0], [-9.372, 5.894, 7.0], [2.523, 4.789, 7.0], [0.0, 5.526, 7.0], [-2.523, 6.263, 7.0], [-5.046, 7.0, 7.0], [-7.57, 7.736, 7.0], [-3.605, 1.842, 7.0], [-0.721, 8.105, 7.0], [-3.244, 8.842, 7.0], [-5.768, 9.578, 7.0]]}, "structure_after_dft": {"cell_A": [[5.407, 5.526, 0.0], [-10.814, 5.526, 0.0], [0.0, 0.0, 25.559]], "symbols": ["S", "S", "Pd", "Pd", "S", "S", "S", "S", "Pd", "Pd", "S", "S", "S", "S", "Pd", "Pd", "S", "S", "Zn", "Zn", "Zn", "Zn", "Zn", "Zn", "Zn", "Zn", "Zn", "Zn", "Zn", "Zn", "Zn", "Zn", "Zn", "Zn", "Zn", "Zn", "Zn", "Zn", "Zn", "Zn", "Zn", "Zn", "Zn", "Zn", "Zn", "Zn", "Zn", "Zn", "Zn", "Zn", "Zn", "Zn", "Zn", "Zn", "Zn", "Zn", "Zn", "Zn", "Zn", "Zn", "Zn", "Zn", "Zn", "Zn", "Zn", "Zn", "Zn", "Zn", "Zn", "Zn", "Zn", "Zn", "Zn", "Zn", "Zn", "Zn", "Zn", "Zn"], "positions_A": [[-4.94, 5.701, 18.324], [-3.366, 8.43, 18.353], [-2.83, 6.312, 17.563], [-0.115, 9.094, 17.663], [-2.293, 9.726, 17.113], [-0.631, 6.927, 17.022], [0.428, 0.168, 18.512], [1.996, 2.956, 18.455], [2.56, 0.808, 17.81], [5.297, 3.563, 17.769], [3.137, 4.148, 17.156], [4.69, 1.419, 17.128], [0.415, 5.699, 18.358], [2.018, 8.469, 18.387], [2.575, 6.316, 17.728], [5.286, 9.072, 17.678], [3.112, 9.632, 17.026], [4.759, 6.876, 17.152], [-0.005, -0.0, 14.271], [1.812, 1.826, 14.213], [-0.714, 2.574, 14.168], [-3.236, 3.309, 14.36], [-5.746, 4.044, 14.227], [-8.289, 4.783, 14.38], [3.584, 3.69, 14.333], [1.059, 4.424, 14.217], [-1.444, 5.164, 14.083], [-3.955, 5.902, 14.222], [-6.47, 6.622, 14.392], [2.86, 6.273, 14.231], [0.345, 6.994, 14.492], [-2.179, 7.745, 14.134], [-4.697, 8.489, 14.195], [-1.081, 1.105, 11.832], [0.721, 2.947, 11.832], [-1.802, 3.684, 11.832], [-4.326, 4.421, 11.832], [-6.849, 5.158, 11.832], [-9.372, 5.894, 11.832], [2.523, 4.789, 11.832], [0.0, 5.526, 11.832], [-2.523, 6.263, 11.832], [-5.046, 7.0, 11.832], [-7.57, 7.736, 11.832], [-3.605, 1.842, 11.832], [-0.721, 8.105, 11.832], [-3.244, 8.842, 11.832], [-5.768, 9.578, 11.832], [0.0, 0.0, 9.476], [1.802, 1.842, 9.476], [-0.721, 2.579, 9.476], [-3.244, 3.316, 9.476], [-5.768, 4.052, 9.476], [-8.291, 4.789, 9.476], [3.605, 3.684, 9.476], [1.081, 4.421, 9.476], [-1.442, 5.158, 9.476], [-3.965, 5.894, 9.476], [-6.488, 6.631, 9.476], [2.884, 6.263, 9.476], [0.36, 7.0, 9.476], [-2.163, 7.736, 9.476], [-4.686, 8.473, 9.476], [-1.081, 1.105, 7.085], [0.721, 2.947, 7.085], [-1.802, 3.684, 7.085], [-4.326, 4.421, 7.085], [-6.849, 5.158, 7.085], [-9.372, 5.894, 7.085], [2.523, 4.789, 7.085], [0.0, 5.526, 7.085], [-2.523, 6.263, 7.085], [-5.046, 7.0, 7.085], [-7.57, 7.736, 7.085], [-3.605, 1.842, 7.085], [-0.721, 8.105, 7.085], [-3.244, 8.842, 7.085], [-5.768, 9.578, 7.085]]}}, {"contact_thickness": "5 planes", "contact_strains": [0.0283, -0.0162], "area_A2": 89.64, "weight": 0.5, "values": {"electron_barrier_eV": 0.497, "hole_barrier_eV": 1.74, "work_function_of_slab_underside_eV": 4.274, "vacuum_level_change_on_adding_sheet_eV": 0.199, "rigid_work_of_separation_J_per_m2": 0.492, "spacing_between_outer_planes_A": 2.802}, "largest_force_eV_per_A": 0.038, "structure_from_learned_potential": {"cell_A": [[5.407, 5.526, 0.0], [-10.814, 5.526, 0.0], [0.0, 0.0, 27.901]], "symbols": ["S", "S", "Pd", "Pd", "S", "S", "S", "S", "Pd", "Pd", "S", "S", "S", "S", "Pd", "Pd", "S", "S", "Zn", "Zn", "Zn", "Zn", "Zn", "Zn", "Zn", "Zn", "Zn", "Zn", "Zn", "Zn", "Zn", "Zn", "Zn", "Zn", "Zn", "Zn", "Zn", "Zn", "Zn", "Zn", "Zn", "Zn", "Zn", "Zn", "Zn", "Zn", "Zn", "Zn", "Zn", "Zn", "Zn", "Zn", "Zn", "Zn", "Zn", "Zn", "Zn", "Zn", "Zn", "Zn", "Zn", "Zn", "Zn", "Zn", "Zn", "Zn", "Zn", "Zn", "Zn", "Zn", "Zn", "Zn", "Zn", "Zn", "Zn", "Zn", "Zn", "Zn", "Zn", "Zn", "Zn", "Zn", "Zn", "Zn", "Zn", "Zn", "Zn", "Zn", "Zn", "Zn", "Zn", "Zn", "Zn"], "positions_A": [[-1.333, 9.358, 20.759], [0.236, 12.102, 20.788], [0.777, 9.97, 20.03], [3.483, 12.753, 20.115], [1.319, 13.395, 19.556], [2.944, 10.609, 19.446], [4.019, 3.854, 20.901], [5.584, 6.632, 20.823], [6.164, 4.47, 20.251], [8.895, 7.223, 20.23], [6.767, 7.829, 19.572], [8.29, 5.093, 19.59], [4.02, 9.366, 20.736], [5.63, 12.14, 20.77], [6.184, 9.982, 20.134], [8.871, 12.734, 20.076], [6.711, 13.318, 19.415], [8.352, 10.548, 19.532], [0.029, -0.05, 16.54], [1.744, 1.844, 16.973], [-0.746, 2.57, 16.535], [-3.257, 3.317, 16.432], [-5.783, 4.05, 16.55], [-8.27, 4.766, 17.0], [3.583, 3.66, 16.677], [1.03, 4.425, 16.595], [-1.486, 5.144, 17.014], [-3.994, 5.902, 16.466], [-6.539, 6.634, 16.515], [2.877, 6.237, 16.5], [0.369, 6.994, 16.94], [-2.148, 7.721, 16.567], [-4.693, 8.422, 16.958], [-1.081, 1.105, 14.156], [0.721, 2.947, 14.156], [-1.802, 3.684, 14.156], [-4.326, 4.421, 14.156], [-6.849, 5.158, 14.156], [-9.372, 5.894, 14.156], [2.523, 4.789, 14.156], [0.0, 5.526, 14.156], [-2.523, 6.263, 14.156], [-5.046, 7.0, 14.156], [-7.57, 7.736, 14.156], [-3.605, 1.842, 14.156], [-0.721, 8.105, 14.156], [-3.244, 8.842, 14.156], [-5.768, 9.578, 14.156], [0.0, 0.0, 11.778], [1.802, 1.842, 11.778], [-0.721, 2.579, 11.778], [-3.244, 3.316, 11.778], [-5.768, 4.052, 11.778], [-8.291, 4.789, 11.778], [3.605, 3.684, 11.778], [1.081, 4.421, 11.778], [-1.442, 5.158, 11.778], [-3.965, 5.894, 11.778], [-6.488, 6.631, 11.778], [2.884, 6.263, 11.778], [0.36, 7.0, 11.778], [-2.163, 7.736, 11.778], [-4.686, 8.473, 11.778], [-1.081, 1.105, 9.42], [0.721, 2.947, 9.42], [-1.802, 3.684, 9.42], [-4.326, 4.421, 9.42], [-6.849, 5.158, 9.42], [-9.372, 5.894, 9.42], [2.523, 4.789, 9.42], [0.0, 5.526, 9.42], [-2.523, 6.263, 9.42], [-5.046, 7.0, 9.42], [-7.57, 7.736, 9.42], [-3.605, 1.842, 9.42], [-0.721, 8.105, 9.42], [-3.244, 8.842, 9.42], [-5.768, 9.578, 9.42], [0.0, 0.0, 7.0], [1.802, 1.842, 7.0], [-0.721, 2.579, 7.0], [-3.244, 3.316, 7.0], [-5.768, 4.052, 7.0], [-8.291, 4.789, 7.0], [3.605, 3.684, 7.0], [1.081, 4.421, 7.0], [-1.442, 5.158, 7.0], [-3.965, 5.894, 7.0], [-6.488, 6.631, 7.0], [2.884, 6.263, 7.0], [0.36, 7.0, 7.0], [-2.163, 7.736, 7.0], [-4.686, 8.473, 7.0]]}, "structure_after_dft": {"cell_A": [[5.407, 5.526, 0.0], [-10.814, 5.526, 0.0], [0.0, 0.0, 27.901]], "symbols": ["S", "S", "Pd", "Pd", "S", "S", "S", "S", "Pd", "Pd", "S", "S", "S", "S", "Pd", "Pd", "S", "S", "Zn", "Zn", "Zn", "Zn", "Zn", "Zn", "Zn", "Zn", "Zn", "Zn", "Zn", "Zn", "Zn", "Zn", "Zn", "Zn", "Zn", "Zn", "Zn", "Zn", "Zn", "Zn", "Zn", "Zn", "Zn", "Zn", "Zn", "Zn", "Zn", "Zn", "Zn", "Zn", "Zn", "Zn", "Zn", "Zn", "Zn", "Zn", "Zn", "Zn", "Zn", "Zn", "Zn", "Zn", "Zn", "Zn", "Zn", "Zn", "Zn", "Zn", "Zn", "Zn", "Zn", "Zn", "Zn", "Zn", "Zn", "Zn", "Zn", "Zn", "Zn", "Zn", "Zn", "Zn", "Zn", "Zn", "Zn", "Zn", "Zn", "Zn", "Zn", "Zn", "Zn", "Zn", "Zn"], "positions_A": [[-1.338, 9.364, 20.633], [0.239, 12.091, 20.662], [0.77, 9.974, 19.865], [3.487, 12.756, 19.974], [1.311, 13.389, 19.424], [2.968, 10.594, 19.323], [4.026, 3.835, 20.816], [5.595, 6.621, 20.75], [6.161, 4.47, 20.117], [8.901, 7.225, 20.08], [6.745, 7.811, 19.457], [8.291, 5.082, 19.44], [4.013, 9.359, 20.651], [5.624, 12.13, 20.693], [6.175, 9.977, 20.024], [8.887, 12.731, 19.963], [6.708, 13.292, 19.322], [8.361, 10.533, 19.444], [0.012, -0.009, 16.554], [1.789, 1.85, 16.684], [-0.738, 2.587, 16.557], [-3.239, 3.326, 16.406], [-5.747, 4.063, 16.562], [-8.266, 4.781, 16.739], [3.603, 3.69, 16.619], [1.066, 4.436, 16.566], [-1.449, 5.157, 16.812], [-3.972, 5.909, 16.462], [-6.491, 6.649, 16.53], [2.894, 6.263, 16.487], [0.382, 7.0, 16.739], [-2.131, 7.731, 16.568], [-4.679, 8.472, 16.702], [-1.081, 1.105, 14.155], [0.721, 2.947, 14.155], [-1.802, 3.684, 14.155], [-4.326, 4.421, 14.155], [-6.849, 5.158, 14.155], [-9.372, 5.894, 14.155], [2.523, 4.789, 14.155], [0.0, 5.526, 14.155], [-2.523, 6.263, 14.155], [-5.046, 7.0, 14.155], [-7.57, 7.736, 14.155], [-3.605, 1.842, 14.155], [-0.721, 8.105, 14.155], [-3.244, 8.842, 14.155], [-5.768, 9.578, 14.155], [0.0, 0.0, 11.824], [1.802, 1.842, 11.824], [-0.721, 2.579, 11.824], [-3.244, 3.316, 11.824], [-5.768, 4.052, 11.824], [-8.291, 4.789, 11.824], [3.605, 3.684, 11.824], [1.081, 4.421, 11.824], [-1.442, 5.158, 11.824], [-3.965, 5.894, 11.824], [-6.488, 6.631, 11.824], [2.884, 6.263, 11.824], [0.36, 7.0, 11.824], [-2.163, 7.736, 11.824], [-4.686, 8.473, 11.824], [-1.081, 1.105, 9.5], [0.721, 2.947, 9.5], [-1.802, 3.684, 9.5], [-4.326, 4.421, 9.5], [-6.849, 5.158, 9.5], [-9.372, 5.894, 9.5], [2.523, 4.789, 9.5], [0.0, 5.526, 9.5], [-2.523, 6.263, 9.5], [-5.046, 7.0, 9.5], [-7.57, 7.736, 9.5], [-3.605, 1.842, 9.5], [-0.721, 8.105, 9.5], [-3.244, 8.842, 9.5], [-5.768, 9.578, 9.5], [0.0, 0.0, 7.105], [1.802, 1.842, 7.105], [-0.721, 2.579, 7.105], [-3.244, 3.316, 7.105], [-5.768, 4.052, 7.105], [-8.291, 4.789, 7.105], [3.605, 3.684, 7.105], [1.081, 4.421, 7.105], [-1.442, 5.158, 7.105], [-3.965, 5.894, 7.105], [-6.488, 6.631, 7.105], [2.884, 6.263, 7.105], [0.36, 7.0, 7.105], [-2.163, 7.736, 7.105], [-4.686, 8.473, 7.105]]}}], "run_times": ["starting structure from the learned potential PET-MAD, 2 runs (78 to 93 atoms): 68 to 85 s each on 16 vCPUs (AMD EPYC, Intel Xeon).", "r²SCAN+rVV10 relaxation in our DFT code, 2 runs (78 to 93 atoms): 820 to 1,477 s each on 16 vCPUs (Intel Xeon).", "r²SCAN+rVV10 single point in our DFT code, 2 runs (78 to 93 atoms): 101 to 162 s each on 60 vCPUs (AMD EPYC, Intel Xeon).", "r²SCAN+rVV10 single points on the whole and its two parts in our DFT code, 2 runs (78 to 93 atoms): 301 to 386 s each on 16 vCPUs (AMD EPYC, Intel Xeon)."]}